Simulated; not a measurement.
{"formula": "SrCu4Sn12", "space_group": "Im-3", "property": "optical response and colour of a metal", "method": {"name": "r²SCAN", "program": "dft", "known_error": "In our tests on 21 metals, its reflectance near 633 nm missed the measured one by 4 percentage points in the median, but by 19 to 28 in copper, TiN and AuAl₂, and in an earlier test by 38 in VN."}, "notes": ["The spectrum is that of independent particles, without local fields or spin–orbit coupling. The free electrons' damping isn't calculated, but taken as 0.1 eV. The transitions between bands are smeared by 0.1 eV, and their lifetimes, which would smooth peaks and dips, are left out.", "A reflectance is a flat surface's at normal incidence, and the colour is that of its mirror reflection in daylight. They and ε are means over polarisations. The film is free-standing and has that mean ε, and the sunlight is AM1.5G. The sphere is far smaller than the wavelength, and a value for a range is a mean over photon energy.", "r²SCAN puts the filled d bands of Cu too high, so any transitions from them begin too low, in a true metal by some tenths of an eV.", "The lowest plasmon is taken as the first energy at which ε₁ rises through zero with an ε₂ under 2, or under 5 if that zero is sharp. The strongest peak of energy loss can lie far higher. Over 8 eV ε₁ often grazes zero, so the plasmon can be many eV wide, and another zero could have counted. Its energy hasn't been tested against measurement.", "The remaining notes are on the crystal's structure and ground state.", "r²SCAN puts grey tin, the reference for Sn, about 0.1 eV per atom too far below white tin, the metal (against the real difference in Mehl et al., arXiv:2010.07168). So a metal's formation energy can be about 0.1 eV too high for each Sn atom, as our fit to measured intermetallics also finds, with a wide scatter. That changes its energy above the hull only where elemental Sn is a competing phase."], "values": {"unscreened_plasma_energy_of_free_electrons_eV": 4.03, "lowest_plasmon_eV": 13.61, "interband_onset_eV": null, "reflectance_percent": {"450 nm": 70, "550 nm": 75, "633 nm": 76, "650 nm": 77}, "permittivity_at_633_nm": {"ε1": -23, "ε2": 27}, "interband_ε2": {"0.5 eV": 97, "0.75 eV": 86, "1 eV": 72, "1.25 eV": 64, "1.5 eV": 53, "2 eV": 25, "3 eV": 12, "5 eV": 4.4}, "plasmonic_quality_−ε1/ε2_at_633_nm": 0.87, "colour_CIELAB": {"L*": 89, "a*": 0, "b*": 3, "C*": 3}, "sunlight_absorbed_by_an_opaque_piece_percent": 25, "daylight_through_a_10_nm_film_percent": 16, "absorption_of_a_small_sphere_in_water_um2_per_um3": {"400 to 700 nm": 11, "700 to 1350 nm": 2.3}, "mean_interband_ε2_from_800_to_2500_nm": 73}, "structure": {"cell": {"a": 9.37}, "sites": [["Sr", "2a", 0, 0, 0], ["Cu", "8c", 0.25, 0.25, 0.25], ["Sn", "24g", 0, 0.1638, 0.3442]], "relaxed_in": "r²SCAN", "starting_structure": "a calculated one from the Alexandria database"}, "ground_state": {"method": "r²SCAN", "program": "dft", "energy_above_hull_meV_per_atom": 86, "magnetic_order": "none"}, "notes_on_the_results": {"notes": ["With the transitions between bands, the lowest plasmon lies at 13.61 eV, where the mean ε₁ rises through zero and ε₂, with the free electrons' part, is 0.39.", "The mean ε₂ of the transitions between bands is already over 1 at 0.3 eV, the lowest energy that is looked at, so no onset is given. A clear window, in which it stays under 1 just above the plasmon, is looked for only where the plasmon lies under 5 eV.", "The absorption of a small sphere of it in water has no strong, clear peak between 0.5 and 5 eV, but rises to 103 μm² per μm³ by 5 eV. The sphere's plasmon needs ε₁ near −3.5 and a small ε₂."]}, "run_times": {"this_property": ["r²SCAN single point with independent-particle optics (17 atoms, 6×6×6 k-mesh, 250 bands, k·p interpolation between the k-points): 2.9 min on 4 vCPUs (Intel Xeon)."]}}